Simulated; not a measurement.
{"material": "amorphous SiO₂/largely crystalline HfO₂ with an oxide layer of B, at 3.6×10¹⁴ cations/cm²", "family": "thinner and thicker dipole layers between amorphous silica and largely crystalline hafnia", "design": {"dopant": "B", "codopant": null, "share": 50, "cations": 4}, "added_cations_1e14_per_cm2": {"B": 3.63}, "method": "Learned potentials made this structure. NEP89 quenched the two films, and PET-MAD relaxed them, and then, with every mass set to 25 u, melted the middle of the stack at 5000 K, held it at 3200 K for 4.5 ps, cooled it to 1400 K in 9 ps and then to 100 K, and relaxed it. r²SCAN at 500 eV (PAW, Γ point, dipole correction) then relaxed it for up to 12 steps, towards 0.12 eV/Å. Atoms tagged 0 stayed where the potentials put them, and those tagged 2 moved as one body. The undoped stacks' and crystalline oxides' values were calculated beforehand in the DFT code, with the same PAW files. A threshold shift is the vacuum step of a blank, which is the same stack with a layer of HfO₂, less this stack's. The blank's layer has as many cations as this one. What HSE06 adds to the blank is taken from a blank with eight. No cell was tested for whether bonds still join the silica to the hafnia.", "check_against_measurements": "At this dose the method failed its check. With La, Al and Y, mean shifts from the blank were 0.165 V off, where predicting no shift gives 0.166, though the three came out in the measured order. From the stack with no layer, which wasn't the check's zero, they were 0.05 V off. The measured values were interpolated or scaled from other doses, and the other elements and quantities are unchecked at this one. No measured shift was compared for B.", "limits": "There is no silicon channel, gate metal or fixed charge, and the layer was put at the interface by hand. The potentials have no explicit long-range electrostatics. PET-MAD's energies favour large dipoles more than r²SCAN's do, so it probably exaggerates differences between layers. The slab's free faces can set its gap. The melt's height is fixed by an assumed volume for each oxide, which the added thickness mostly repeats.", "note": "This is one small glass. Its step scatters from glass to glass by 0.6 to 1.2 V, depending on the layer, so only the mean of many is a prediction. A state's shares are as the DFT code divides it among the atoms, and another division would give other shares.", "zero_of_the_shifts": "The blank only adds HfO₂ to HfO₂, which should shift nothing, yet its vacuum step lies 0.21 ± 0.05 V from that of the stack with no layer, for an unknown cause. So the zero of these shifts is unsure by about that much, and those from the blank were mostly more negative than the measured ones. This layer's mean shift is negative from the blank and positive from the stack with no layer, so the calculation doesn't show which way it moves a threshold.", "threshold_shift_of_all_cells_V": {"mean": -0.098, "standard_error": 0.08, "cells": 127, "mean_from_the_stack_with_no_layer": 0.111}, "r2SCAN": {"vacuum_step_hafnia_less_silica_eV": -0.458, "slab_gap_eV": 3.812, "highest_filled_state_shares": {"Si": 0.0, "O": 0.96, "Hf": 0.04, "B": 0.0}, "lowest_empty_state_shares": {"Si": 0.02, "O": 0.45, "Hf": 0.53, "B": 0.01}, "threshold_shift_V": -1.128, "largest_force_left_eV_per_angstrom": 0.064, "dopants": {"B": {"effective_coordination_number": 2.97, "oxygen_bond_angstrom": 1.372, "share_of_its_oxygens_on_Si": 0.36, "share_of_its_oxygens_on_Hf": 0.55}}, "Si_O_Si_bridges": 43, "oxygens_on_one_Si": 10, "O_O_bonds": 0}, "structure_from_the_learned_potentials": {"cell_angstrom": [10.5, 10.5, 27.0], "elements": "Si Si Si Si O Si O O O O O O O O Si O Si O O O O Si Si O Si O Si Si O Si O Si O O Si O O Si Si O Si O O O Si O Si O O O O O O O O Si O O O Si O O O O O O Si O O O Si O O O O Hf Hf Hf O O Hf O Hf O Hf O O Hf O O Hf Hf O O Hf Hf O O Hf Hf O O O O Hf O O Hf O Hf O O Hf O O O O O O O Hf O O O O Hf Hf O O O O O Hf Hf O O O O O O O O Hf Hf O O O O O B O B B B", "tags": "1011010101001010100110011001000000101001000111001101111100101101010111101222222221111221111221211111112211122121212122121112112122111222121222221111111111", "positions_angstrom": [[4.092, 1.058, 13.939], [0.029, 0.477, 6.036], [5.174, 3.31, 12.179], [1.178, 1.058, 9.642], [0.359, 4.674, 5.397], [8.888, 2.369, 10.801], [9.82, 3.483, 7.419], [7.749, 1.223, 11.011], [0.684, 6.24, 7.607], [5.144, 1.95, 13.036], [0.181, 1.954, 5.385], [3.672, 9.9, 7.688], [10.138, 7.416, 10.135], [10.15, 7.222, 5.408], [4.429, 4.023, 9.283], [7.643, 7.976, 5.486], [10.279, 6.179, 9.005], [6.54, 6.491, 7.284], [8.519, 3.264, 5.116], [5.936, 0.044, 9.154], [1.9, 8.824, 11.859], [5.299, 6.483, 8.296], [2.772, 0.63, 7.087], [6.622, 3.98, 12.283], [7.148, 10.405, 10.265], [7.267, 3.893, 7.338], [9.726, 9.904, 8.557], [2.024, 7.308, 12.331], [4.418, 3.445, 7.787], [9.18, 8.419, 5.912], [9.658, 9.838, 5.237], [4.358, 3.107, 6.217], [4.987, 6.878, 5.205], [2.139, 1.494, 8.315], [1.958, 4.915, 10.539], [1.559, 10.446, 6.245], [3.58, 10.421, 12.896], [0.732, 6.16, 5.977], [6.57, 6.749, 5.696], [5.208, 7.995, 8.884], [3.713, 6.039, 5.868], [9.44, 8.628, 7.532], [3.912, 6.239, 7.472], [4.064, 4.321, 12.981], [4.66, 9.516, 8.963], [2.73, 7.034, 13.776], [8.556, 4.02, 8.293], [9.779, 0.637, 7.481], [3.821, 9.576, 10.332], [0.453, 6.801, 12.661], [2.232, 6.563, 5.475], [10.361, 1.9, 10.204], [5.417, 5.32, 9.401], [6.6, 9.398, 11.384], [8.246, 3.277, 9.649], [9.698, 7.488, 11.742], [7.074, 5.351, 5.045], [8.817, 5.601, 8.616], [8.899, 3.215, 12.207], [9.993, 3.36, 5.808], [0.471, 5.047, 9.967], [2.101, 0.896, 10.96], [3.708, 4.437, 5.52], [0.631, 10.038, 9.33], [3.584, 1.677, 6.128], [2.532, 6.32, 11.165], [7.146, 3.866, 5.714], [2.892, 4.481, 9.343], [4.781, 3.124, 10.605], [8.46, 9.85, 9.513], [2.872, 10.086, 11.508], [5.812, 2.971, 5.483], [7.778, 5.424, 18.273], [0.831, 6.552, 21.902], [7.835, 6.552, 21.895], [4.334, 10.433, 20.424], [6.084, 2.598, 21.525], [7.834, 10.435, 20.426], [6.084, 4.068, 20.132], [9.586, 6.597, 19.939], [9.583, 2.597, 21.531], [0.713, 6.861, 16.818], [2.555, 1.25, 17.845], [8.121, 10.417, 18.118], [2.039, 3.339, 15.686], [6.085, 6.596, 19.939], [9.585, 4.068, 20.141], [4.582, 6.206, 14.667], [0.939, 2.098, 16.843], [7.044, 8.33, 17.614], [0.948, 8.919, 16.869], [7.834, 5.183, 20.422], [7.83, 3.745, 21.952], [0.306, 4.539, 15.721], [0.834, 5.185, 20.427], [7.03, 8.04, 12.702], [2.9, 2.056, 14.404], [8.589, 5.929, 15.811], [9.283, 9.411, 14.638], [1.005, 6.235, 14.882], [2.834, 5.502, 15.883], [0.727, 10.485, 18.256], [2.581, 1.348, 19.942], [2.583, 9.321, 20.141], [9.6, 1.313, 17.454], [4.911, 7.547, 16.087], [4.234, 0.042, 18.197], [0.832, 10.435, 20.428], [6.086, 1.345, 19.942], [6.251, 6.506, 17.703], [2.58, 6.599, 19.944], [3.326, 2.887, 17.12], [4.334, 5.184, 20.423], [9.25, 8.822, 16.766], [4.336, 6.55, 21.897], [8.078, 4.425, 14.09], [9.583, 9.32, 20.136], [4.335, 3.743, 21.95], [5.444, 6.987, 13.145], [6.085, 9.317, 20.135], [4.228, 9.46, 16.555], [7.452, 8.794, 14.451], [0.538, 8.432, 14.898], [0.833, 1.303, 21.902], [8.977, 3.136, 17.392], [9.617, 4.976, 17.381], [2.584, 2.597, 21.528], [2.747, 8.152, 17.516], [7.832, 8.994, 21.952], [0.831, 8.995, 21.953], [6.302, 5.37, 15.544], [2.412, 10.28, 16.273], [2.53, 6.188, 17.849], [2.583, 7.848, 21.529], [4.334, 8.992, 21.951], [0.834, 3.745, 21.955], [1.837, 4.506, 13.846], [7.834, 1.302, 21.901], [4.445, 5.654, 18.227], [4.333, 1.301, 21.896], [2.584, 4.07, 20.138], [9.583, 1.348, 19.945], [6.084, 7.846, 21.525], [9.583, 7.846, 21.525], [8.324, 6.679, 11.988], [0.951, 4.98, 18.357], [9.465, 0.63, 15.549], [9.367, 8.898, 12.523], [4.806, 0.225, 15.132], [7.866, 3.872, 12.862], [2.111, 3.766, 11.669], [7.651, 5.232, 15.124], [2.658, 4.148, 12.853], [8.12, 9.17, 17.521]]}, "structure_after_r2SCAN": {"cell_angstrom": [10.5, 10.5, 27.0], "elements": "Si Si Si Si O Si O O O O O O O O Si O Si O O O O Si Si O Si O Si Si O Si O Si O O Si O O Si Si O Si O O O Si O Si O O O O O O O O Si O O O Si O O O O O O Si O O O Si O O O O Hf Hf Hf O O Hf O Hf O Hf O O Hf O O Hf Hf O O Hf Hf O O Hf Hf O O O O Hf O O Hf O Hf O O Hf O O O O O O O Hf O O O O Hf Hf O O O O O Hf Hf O O O O O O O O Hf Hf O O O O O B O B B B", "tags": "1011010101001010100110011001000000101001000111001101111100101101010111101222222221111221111221211111112211122121212122121112112122111222121222221111111111", "positions_angstrom": [[4.182, 0.902, 13.834], [0.029, 0.477, 6.036], [5.234, 3.174, 12.106], [1.2, 1.007, 9.636], [0.359, 4.674, 5.397], [8.905, 2.299, 10.742], [9.82, 3.483, 7.419], [7.736, 1.19, 10.972], [0.684, 6.24, 7.607], [5.208, 1.772, 12.882], [0.181, 1.954, 5.385], [3.672, 9.9, 7.688], [10.193, 7.384, 10.074], [10.15, 7.222, 5.408], [4.444, 4.022, 9.269], [7.643, 7.976, 5.486], [10.296, 6.139, 8.987], [6.54, 6.491, 7.284], [8.519, 3.264, 5.116], [5.938, 0.027, 9.145], [1.889, 8.712, 11.812], [5.299, 6.483, 8.296], [2.772, 0.63, 7.087], [6.671, 3.854, 12.27], [7.143, 10.359, 10.254], [7.267, 3.893, 7.338], [9.726, 9.904, 8.557], [2.031, 7.196, 12.277], [4.418, 3.445, 7.787], [9.18, 8.419, 5.912], [9.658, 9.838, 5.237], [4.358, 3.107, 6.217], [4.987, 6.878, 5.205], [2.139, 1.494, 8.315], [1.963, 4.843, 10.476], [1.559, 10.446, 6.245], [3.62, 10.24, 12.85], [0.732, 6.16, 5.977], [6.57, 6.749, 5.696], [5.23, 7.994, 8.865], [3.713, 6.039, 5.868], [9.44, 8.628, 7.532], [3.912, 6.239, 7.472], [4.101, 4.15, 12.913], [4.666, 9.503, 8.946], [2.758, 6.858, 13.688], [8.556, 4.02, 8.293], [9.779, 0.637, 7.481], [3.806, 9.518, 10.292], [0.462, 6.652, 12.555], [2.232, 6.563, 5.475], [10.37, 1.836, 10.154], [5.418, 5.326, 9.407], [6.608, 9.334, 11.356], [8.256, 3.239, 9.624], [9.719, 7.378, 11.66], [7.074, 5.351, 5.045], [8.817, 5.601, 8.616], [8.968, 3.125, 12.14], [9.993, 3.36, 5.808], [0.466, 4.975, 9.929], [2.09, 0.806, 10.97], [3.708, 4.437, 5.52], [0.653, 9.996, 9.29], [3.584, 1.677, 6.128], [2.552, 6.235, 11.096], [7.146, 3.866, 5.714], [2.903, 4.466, 9.272], [4.831, 3.069, 10.532], [8.471, 9.82, 9.516], [2.858, 9.977, 11.481], [5.812, 2.971, 5.483], [7.866, 5.124, 18.109], [0.973, 6.256, 21.701], [7.976, 6.255, 21.694], [4.476, 10.137, 20.223], [6.225, 2.301, 21.324], [7.975, 10.139, 20.225], [6.225, 3.772, 19.931], [9.728, 6.3, 19.738], [9.724, 2.301, 21.33], [0.808, 6.648, 16.684], [2.69, 1.002, 17.656], [8.231, 10.162, 17.965], [2.11, 3.144, 15.571], [6.226, 6.299, 19.738], [9.726, 3.772, 19.939], [4.645, 5.973, 14.53], [1.048, 1.87, 16.722], [7.166, 8.071, 17.456], [1.064, 8.704, 16.668], [7.976, 4.886, 20.22], [7.971, 3.449, 21.751], [0.348, 4.323, 15.591], [0.976, 4.888, 20.226], [7.039, 7.891, 12.592], [2.984, 1.906, 14.254], [8.662, 5.793, 15.753], [9.322, 9.223, 14.537], [1.022, 6.012, 14.759], [2.915, 5.245, 15.72], [0.86, 10.225, 18.064], [2.722, 1.052, 19.741], [2.724, 9.025, 19.94], [9.714, 1.096, 17.341], [5.0, 7.318, 15.918], [4.36, -0.23, 18.0], [0.973, 10.139, 20.226], [6.227, 1.049, 19.74], [6.382, 6.244, 17.527], [2.722, 6.303, 19.742], [3.45, 2.633, 16.936], [4.475, 4.887, 20.222], [9.35, 8.588, 16.598], [4.477, 6.254, 21.696], [8.232, 4.371, 13.968], [9.724, 9.023, 19.934], [4.476, 3.446, 21.749], [5.464, 6.821, 13.015], [6.226, 9.021, 19.934], [4.346, 9.236, 16.354], [7.488, 8.569, 14.35], [0.576, 8.223, 14.729], [0.975, 1.006, 21.701], [9.116, 2.916, 17.26], [9.733, 4.766, 17.281], [2.725, 2.301, 21.326], [2.86, 7.929, 17.29], [7.974, 8.697, 21.751], [0.972, 8.699, 21.752], [6.392, 5.168, 15.388], [2.529, 10.058, 16.052], [2.671, 5.973, 17.67], [2.724, 7.551, 21.328], [4.476, 8.696, 21.75], [0.975, 3.449, 21.754], [1.839, 4.308, 13.712], [7.975, 1.006, 21.7], [4.574, 5.397, 18.022], [4.474, 1.004, 21.695], [2.725, 3.773, 19.937], [9.725, 1.052, 19.744], [6.226, 7.549, 21.324], [9.724, 7.55, 21.324], [8.344, 6.556, 11.844], [1.121, 4.71, 18.15], [9.544, 0.432, 15.43], [9.387, 8.778, 12.424], [4.942, 0.095, 15.009], [7.943, 3.78, 12.788], [2.17, 3.643, 11.537], [7.752, 5.103, 15.024], [2.695, 3.973, 12.748], [8.228, 8.923, 17.364]]}, "run_times": ["melt and quench of 2 cells with the learned potential PET-MAD, 64 runs (154 atoms): 2,157 to 5,452 s each on 4 vCPUs (AMD EPYC, Intel Xeon).", "r²SCAN relaxation, 128 runs (154 atoms): 102 to 802 s each on 16 vCPUs (AMD EPYC, Intel Xeon).", "HSE06 single point, 4 runs (154 atoms): 323 to 417 s each on 16 vCPUs (AMD EPYC)."]}